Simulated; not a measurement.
{"formula": "Co5Zn3", "space_group": "Cmmm", "property": "relaxed structure and formation energy", "method": {"name": "r²SCAN", "program": "dft", "known_error": "On magnetic metals in our tests, it missed measured formation enthalpies by 0.08 eV per atom and volumes by 2% on average. Its competing phases and elements may have used any of our builds. Put on one zero, their energies agreed within 0.13 meV per atom in nine of ten, but about one magnetic run in fifty ended in another state."}, "notes": ["A learned potential took the relaxation's first steps, and DFT finished it. No distortion of lower symmetry was looked for, except any that an order of spins or orbitals brings, so the crystal may be unstable against one.", "The hull is built from a list of measured and predicted phases of these elements, in the same method. Most of those were relaxed by a learned potential and then loosely by DFT, which in a few left the potential's cell as it was.", "In our tests the cohesive energies of 22 transition metals missed by 0.4 eV per atom on average, and a compound carries its elements' errors in proportion.", "The states at the Fermi level are averaged over about 0.1 eV.", "A label such as Co1 counts that element's sites, in the structure's order.", "The formation energy is relative to ferromagnetic fcc Co (lower in r²SCAN than its usual form) and hcp Zn.", "Our list of phases has no other structure of this formula, so none was compared.", "r²SCAN puts the magnetic metals Cr, Fe and Co too low in energy beside many of their compounds, so one that has been made can seem unstable, most of all where that element is among its competing phases. In our tests, the formation energies of CoSb, Co₂P, Zr₂Co, HfCo₂, FeGe, FeSi and Cr₃Si lay about 0.1 to 0.2 eV per atom above measured ones, but those of Pt's alloys with Cr or Fe (CrPt₃, FePt, FePt₃ and Fe₃Pt) lay about as far below.", "r²SCAN can give a metal moments that are too large, or that the real one lacks, and can choose the wrong order."], "values": {"formation_energy_eV_per_atom": 0.046, "energy_above_hull_meV_per_atom": 89, "cohesive_energy_eV_per_atom": 3.46, "band_gap_eV": 0.0, "states_at_fermi_level_per_eV_per_atom": 0.45, "unenhanced_sommerfeld_coefficient_mJ_per_K2_per_mol_of_atoms": 1.07, "density_g_per_cm3": 8.66, "volume_Å3_per_atom": 11.77, "magnetic_order": "ferromagnetic", "kind_of_order_is_decided_in_this_method": true, "net_moment_μB_per_formula_unit": 8.52, "dimensions_of_bonding": 3, "is_polar": false, "nearest_neighbours_Å": {"Co–Zn": 2.5, "Co–Co": 2.51, "Zn–Zn": 2.52}, "neighbours": {"Co1": "4 Zn at 2.50 Å and 8 Co at 2.56 Å [cuboctahedron]", "Co2": "6 Co (4 at 2.51 and 2 at 2.56 Å) and 6 Zn (2 at 2.56 and 4 at 2.60 Å) [cuboctahedron]", "Co3": "6 Zn (2 at 2.51, 2 at 2.61 and 2 at 2.63 Å) and 6 Co (4 at 2.51 and 2 at 2.56 Å) [cuboctahedron]", "Zn1": "4 Zn at 2.52 Å and 8 Co (4 at 2.56 and 4 at 2.63 Å) [cuboctahedron]", "Zn2": "10 Co at 2.50 to 2.61 Å and 2 Zn at 2.52 Å [cuboctahedron]"}, "lowest_mixture_of_other_formulas": [{"formula": "Co2Zn3", "space_group": "P4_132", "share_of_atoms": 0.625, "formation_energy_eV_per_atom": -0.069, "structure_is_from": "our own calculations"}, {"formula": "Co", "share_of_atoms": 0.375}], "energy_above_that_mixture_meV_per_atom": 89, "lower_form_from_the_search_of_magnetic_orders": {"space_group": "Cmmm", "cell": {"a": 8.016, "b": 5.88, "c": 4}, "sites": [["Co", "2a", 0, 0, 0], ["Co", "4e", 0.25, 0.25, 0], ["Co", "4h", 0.253, 0, 0.5], ["Zn", "2b", 0.5, 0, 0], ["Zn", "4j", 0, 0.2398, 0.5]]}}, "structure": {"cell": {"a": 7.472, "b": 6.98, "c": 3.61}, "sites": [["Co", "2a", 0, 0, 0], ["Co", "4e", 0.25, 0.25, 0], ["Co", "4h", 0.2432, 0, 0.5], ["Zn", "2b", 0.5, 0, 0], ["Zn", "4j", 0, 0.2476, 0.5]], "relaxed_in": "r²SCAN", "before_relaxation": {"source": "a calculated one from the Alexandria database", "space_group": "Cmmm", "cell": {"a": 7.191, "b": 7.291, "c": 3.618}, "sites": [["Co", "2a", 0, 0, 0], ["Co", "4e", 0.25, 0.25, 0], ["Co", "4h", 0.2435, 0, 0.5], ["Zn", "2b", 0.5, 0, 0], ["Zn", "4j", 0, 0.2469, 0.5]]}}, "notes_on_the_results": {"notes": ["The search of magnetic orders also led to another form, with space group Cmmm and 11.78 Å³ per atom, which is 18 meV per atom lower, and which the energy above the hull doesn't count. That form is ferromagnetic, with moments of up to 1.95 μB within atomic spheres.", "Neighbours in that form: Co1 has 4 Zn at 2.45 Å and 8 Co (4 at 2.49 and 4 at 2.85 Å). Co2 has 6 Co (4 at 2.48 and 2 at 2.49 Å) and 6 Zn (2 at 2.49 and 4 at 2.83 Å). Co3 has 6 Zn (2 at 2.47, 2 at 2.50 and 2 at 2.81 Å) and 6 Co (4 at 2.48 and 2 at 2.85 Å). Zn1 has 8 Co (4 at 2.49 and 4 at 2.81 Å) and 4 Zn at 2.52 Å. Zn2 has 10 Co (6 at 2.45 to 2.50 and 4 at 2.83 Å) and 3 Zn (2 at 2.52 and 1 at 2.82 Å).", "The other values and the later notes are of the crystal, and not of that form."]}, "run_times": {"relaxation_and_ground_state": ["The learned potential PET-OMat, first guess at the structure, which DFT may not use (8 atoms): 9 s on 4 vCPUs (AMD EPYC).", "r²SCAN single point, 11 runs: from 9 s (8 atoms, 350 k-points, light settings) to 48 s (8 atoms, 350 k-points, spin-polarised, light settings) on 4 vCPUs, summing to 3.5 min.", "r²SCAN single point, 16 runs (spin-polarised): from 10 s (16 atoms, 180 k-points, light settings) to 33 s (16 atoms, 192 k-points, light settings) on 16 vCPUs, summing to 5.2 min.", "r²SCAN relaxation, 8 runs (spin-polarised): from 17 s (8 atoms, 432 k-points, 8 steps) to 2.0 min (16 atoms, 210 k-points, 7 steps) on 16 vCPUs, summing to 6.3 min.", "r²SCAN single point with band energies (8 atoms, 882 k-points, bands at 382 k-points, spin-polarised): 19 s on 16 vCPUs (AMD EPYC).", "Together these used 3.4 vCPU-hours."]}}